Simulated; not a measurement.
{"formula": "TiIrO4", "space_group": "Pc", "property": "orbital make-up of the electronic states", "method": {"name": "r²SCAN, with Löwdin's projections of the states", "program": "our DFT code", "known_error": "In our tests on 61 crystals, our DFT code and VASP agreed within 0.05 eV on a centre and 1 point on a share nine times in ten, but another choice of orbitals often changes a share by 10 to 60% of itself, and typically moves a centre by 0.1 eV, or by 0.3 for an early metal's d and 0.7 for a metal's p."}, "notes": ["Our DFT code projects the states on free atoms' orbitals, made orthogonal by Löwdin's method, and our own script averages over energy, so counts and shares are approximate.", "A shell's centre is the mean energy of the middle 80% of its filled states, over all its element's atoms, and its marks are the means around their 10% and 90% points. Its count includes its share of the bonds, so a formally empty shell has one too.", "What a shell has below the lowest energy that is counted, as in the 2s bands of N, O and F, is left out, so its count can be short.", "Energies are from the valence-band top, and states are counted down to −12 eV. A shell may have gaps between its marks, so its centre is a mean and needn't be a level. Weight in a distant band can pull a mark far out, and the centre too.", "The shares of the highest filled and the lowest empty state are means over any states that are degenerate with them. Those within 0.3 eV can differ, since a flatter band nearby can outweigh that state.", "The rest of the states lies in shells that aren't named, such as most elements' outer s, or in no orbital, as between the atoms. Most metals' empty p shells aren't projected on, so their neighbours' counts and shares take in part of that weight.", "These states are calculated without spin–orbit coupling, which would split Ir 5d, and could mix or swap the make-up of the band edges.", "The remaining notes are on the crystal's structure and ground state.", "The magnetic orders were compared without spin–orbit coupling, which is strong on Ir, and can change which is lowest.", "r²SCAN can choose the wrong magnetic order, or give one to a crystal that really has none."], "caution": "The crystal's structure or ground state is in some doubt; see the notes after the results.", "structure": {"cell": {"a": 5.492, "b": 9.224, "c": 5.503, "beta": 114.04}, "sites": [["Ti", "2a", 0, 0.1213, 0], ["Ti", "2a", 0.4773, 0.3708, 0.9505], ["Ir", "2a", 0.4986, 0.1271, 0.4768], ["Ir", "2a", 0.9937, 0.3777, 0.489], ["O", "2a", 0.1372, 0.2279, 0.3287], ["O", "2a", 0.1508, 0.2734, 0.8436], ["O", "2a", 0.3421, 0.0236, 0.1188], ["O", "2a", 0.3526, 0.4781, 0.635], ["O", "2a", 0.6418, 0.2778, 0.3243], ["O", "2a", 0.6551, 0.2225, 0.8342], ["O", "2a", 0.8366, 0.4731, 0.1329], ["O", "2a", 0.8519, 0.0282, 0.6423]], "relaxed_in": "r²SCAN", "starting_structure": "a calculated one from the Alexandria database"}, "values": {"filled_shells": {"Ti 3d": {"electrons_per_atom": 1.9, "centre_eV": -4.79, "lower_mark_eV": -7.0, "upper_mark_eV": -1.3}, "Ir 5d": {"electrons_per_atom": 6.7, "centre_eV": -3.59, "lower_mark_eV": -7.4, "upper_mark_eV": -0.5}, "O 2p": {"electrons_per_atom": 4.9, "centre_eV": -4.59, "lower_mark_eV": -7.2, "upper_mark_eV": -1.8}}, "shares_within_0.3_eV_of_the_valence_band_top_percent": {"Ir 5d": 52, "O 2p": 40, "Ti 3d": 7, "the rest": 1}, "shares_within_0.3_eV_of_the_conduction_band_bottom_percent": {"Ir 5d": 53, "O 2p": 36, "Ti 3d": 10, "the rest": 1}, "shares_of_the_highest_filled_state_percent": {"Ir 5d": 52, "O 2p": 41, "Ti 3d": 5, "the rest": 2}, "shares_of_the_lowest_empty_state_percent": {"Ir 5d": 54, "O 2p": 38, "Ti 3d": 6, "the rest": 1}}, "ground_state": {"method": "r²SCAN", "program": "our DFT code", "energy_above_hull_meV_per_atom": 67, "magnetic_order": "antiferromagnetic"}, "notes_on_the_results": {"notes": ["The remaining notes are on the crystal's structure and ground state.", "The crystal's relaxation began in space group I4_1md with 12 atoms in the primitive cell, and didn't keep that symmetry.", "Against the structure on which the magnetic orders were first compared, the lowest one's relaxation shifts atoms by up to 0.14 Å.", "Without a U, the gap in r²SCAN of a compound with moments on an open d shell can be several times too narrow."]}, "run_times": {"this_property": ["Our DFT code, r²SCAN single point with density of states (48 atoms, 72 k-points, 360-point k-mesh for the density of states, spin-polarised): 21 min on 16 vCPUs (AMD EPYC)."]}}